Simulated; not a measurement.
{"formula": "Mg17AuAl11", "space_group": "Cm", "property": "Bader charges", "method": {"name": "r²SCAN, with Bader's analysis of the density", "program": "our DFT code", "known_error": "In our tests on over 100 crystals, our DFT code's and VASP's mean charges of an element differed by 0.01 e in the median, and by about 0.3 e at most, in perchlorates, where our DFT code's match a calculation with all the electrons."}, "notes": ["Sites are numbered by element in the order of the structure's list, and are given only where an element's atoms differ by 0.05 e or more.", "A Bader charge is not an oxidation state: in a salt it's usually smaller, and in an alloy it also counts how the atoms share the space.", "Our own script averages the atoms' charges, and gives any maximum of the density on a bond between two like atoms of a non-metal or metalloid to those atoms.", "Electrons between the atoms, as in an electride, count as an atom's unless the density has a maximum there.", "The values leave out spin–orbit coupling."], "values": {"mean_charges_e": {"Mg": 1.39, "Au": -3.53, "Al": -1.82}, "charges_of_unlike_sites_e": {"Mg1": 1.52, "Mg2": 1.39, "Mg3": 1.4, "Mg4": 1.4, "Mg5": 1.34, "Mg6": 1.35, "Mg7": 1.4, "Mg8": 1.36, "Mg9": 1.4, "Mg10": 1.36, "Mg11": 1.4, "Al1": -1.32, "Al2": -1.96, "Al3": -1.91, "Al4": -1.59, "Al5": -1.93, "Al6": -1.98}, "mean_basin_volumes_Å3": {"Mg": 8.1, "Au": 44.0, "Al": 35.0}}, "structure": {"cell": {"a": 10.43, "b": 14.712, "c": 9.031, "beta": 125.21}, "sites": [["Mg", "2a", 0, 0, 0], ["Mg", "2a", 0.002, 0, 0.6559], ["Mg", "2a", 0.322, 0, 0.7162], ["Mg", "2a", 0.3452, 0, 0.3434], ["Mg", "2a", 0.6079, 0, 0.2948], ["Mg", "4b", 0.0165, 0.3022, 0.3183], ["Mg", "4b", 0.0445, 0.3599, 0.0015], ["Mg", "4b", 0.2016, 0.1994, 0.6856], ["Mg", "4b", 0.3284, 0.3283, 0.0016], ["Mg", "4b", 0.3439, 0.3413, 0.4012], ["Mg", "4b", 0.4494, 0.1548, 0.6083], ["Au", "2a", 0.6348, 0, 0.8271], ["Al", "2a", 0.8136, 0, 0.1802], ["Al", "4b", 0.0935, 0.0925, 0.3674], ["Al", "4b", 0.1845, 0.1829, 0.1859], ["Al", "4b", 0.2273, 0.4087, 0.6398], ["Al", "4b", 0.2775, 0.0905, 0.0006], ["Al", "4b", 0.498, 0.3167, 0.8147]], "relaxed_in": "r²SCAN", "starting_structure": "a calculated one from the Materials Project"}, "ground_state": {"method": "r²SCAN", "program": "our DFT code", "energy_above_hull_meV_per_atom": 5, "magnetic_order": "none"}, "run_times": {"this_property": ["Our DFT code, r²SCAN single point with Bader charges (29 atoms, 180 k-points): 54 s on 16 vCPUs (AMD EPYC)."]}}